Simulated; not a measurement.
{"formula": "Ba2SrTeO6", "space_group": "R-3", "property": "effective masses", "method": {"name": "r²SCAN without spin–orbit coupling or phonons, as the bare bands' conductivity masses, averaged over each edge's carriers at 300 K", "program": "The DFT code and BoltzTraP2 26.3.1"}, "notes": ["A carrier's mass is the harmonic mean over directions.", "The distance to the next band is the least at one k-point, among the states within 0.1 eV of the edge.", "Coordinates of k are in the reciprocal axes of the conventional cell.", "The remaining notes are on the crystal's structure and ground state.", "The gap in r²SCAN is typically 20 to 30% too narrow, by our tests."], "caution": "Some of these results are doubtful; see the notes after them.", "values": {"electron_mass_mₑ": 0.5, "electron_masses_by_direction_mₑ": {"in the ab plane": 0.5, "along c": 0.49}, "electron_density_of_states_mass_mₑ": 0.48, "effective_density_of_conduction_states_at_300_K_per_cm3": 8.5e+18, "conduction_bottom_at": "Γ", "distance_to_the_next_conduction_band_eV": 1.29, "hole_mass_mₑ": 4.2, "hole_masses_by_direction_mₑ": {"in the ab plane": 4.3, "along c": 4.0}, "hole_density_of_states_mass_mₑ": 10, "effective_density_of_valence_states_at_300_K_per_cm3": 8e+20, "valence_top_at": "zone-boundary point k = (0, 0.5, 1)", "distance_to_the_next_valence_band_eV": 0.04}, "structure": {"cell": {"a": 6.113, "c": 14.745}, "sites": [["Ba", "6c", 0, 0, 0.2516], ["Sr", "3a", 0, 0, 0], ["Te", "3b", 0, 0, 0.5], ["O", "18f", 0.0399, 0.4721, 0.2422]], "relaxed_in": "r²SCAN", "starting_structure": "a calculated one from the Materials Project"}, "ground_state": {"method": "r²SCAN", "program": "dft", "energy_above_hull_meV_per_atom": 0, "magnetic_order": "none"}, "notes_on_the_results": {"on_the_method": {"known_error": "We have no test on bands as narrow as its holes', whose masses depend strongly on the functional, and whose real carriers often hop as small polarons, while in our tests the electrons' masses of 12 semiconductors were 8% off HSE06's."}}, "run_times": {"this_property": ["r²SCAN single point with band energies (10 atoms, 4×4×4 k-mesh, bands at 60 k-points): 12 s on 4 vCPUs (Intel Xeon).", "r²SCAN single point with band energies, 4 runs (10 atoms, 4×4×4 k-mesh): from 13 s (bands at 320 k-points) to 22 s (bands at 300 k-points) on 16 vCPUs, summing to 65 s.", "BoltzTraP2, band interpolation and Boltzmann transport (10 atoms, 4 bands, 597 irreducible k-points): 5 s on 4 vCPUs (AMD EPYC).", "Together these used 18 vCPU-minutes."]}}